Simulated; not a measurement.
{"formula": "C12H7N3OS", "space_group": "Cc", "property": "band gap", "method": {"name": "HSE06, without phonons or spin–orbit coupling, but for the values that name the coupling", "program": "dft", "known_error": ""}, "notes": ["Coordinates of k are in the reciprocal axes of the conventional cell."], "values": {"band_gap_eV": 3.89, "gap_type": "indirect, but nearly direct", "valence_top_at": "zone-boundary point k = (1, 0, 0)", "conduction_bottom_at": "Γ", "least_direct_gap_eV": 3.91, "least_direct_gap_at": "zone-boundary point k = (1, 0, 0)", "band_gap_with_spin_orbit_eV": 3.89}, "structure": {"cell": {"a": 16.902, "b": 9.311, "c": 6.882, "beta": 103.66}, "sites": [["C", "4a", 0, 0.0442, 0], ["C", "4a", 0.0066, 0.2859, 0.1302], ["C", "4a", 0.0809, 0.0523, 0.9901], ["C", "4a", 0.0875, 0.2957, 0.1207], ["C", "4a", 0.0993, 0.3134, 0.6675], ["C", "4a", 0.1231, 0.1788, 0.0498], ["C", "4a", 0.1851, 0.3024, 0.714], ["C", "4a", 0.2242, 0.3615, 0.5722], ["C", "4a", 0.2337, 0.2437, 0.8868], ["C", "4a", 0.2669, 0.1291, 0.1978], ["C", "4a", 0.3496, 0.1413, 0.1554], ["C", "4a", 0.463, 0.3396, 0.5697], ["H", "4a", 0.1113, 0.0364, 0.4358], ["H", "4a", 0.1228, 0.3919, 0.1669], ["H", "4a", 0.3731, 0.0335, 0.1419], ["H", "4a", 0.3915, 0.1983, 0.2751], ["H", "4a", 0.3998, 0.3482, 0.5767], ["H", "4a", 0.4661, 0.4464, 0.9555], ["H", "4a", 0.4785, 0.1237, 0.687], ["O", "4a", 0.252, 0.0753, 0.3449], ["N", "4a", 0.0293, 0.3281, 0.6146], ["N", "4a", 0.2071, 0.1874, 0.0424], ["N", "4a", 0.2565, 0.41, 0.4562], ["S", "4a", 0.3385, 0.2364, 0.9227]], "relaxed_in": "r²SCAN+rVV10", "starting_structure": "a measured one from the Crystallography Open Database"}, "ground_state": {"method": "r²SCAN+rVV10", "program": "dft", "energy_above_hull_meV_per_atom": 303, "band_gap_eV": 3.12, "magnetic_order": "none"}, "notes_on_the_results": {"notes": ["Spin–orbit coupling doesn't change the gap in r²SCAN on this structure, and so is taken not to change HSE06's."]}, "run_times": {"this_property": ["HSE06 single point with band energies (48 atoms, 12 k-points, bands at 3 k-points): 36 s on 16 vCPUs (AMD EPYC).", "r²SCAN single point, 2 runs (48 atoms): 10 s (24 k-points) and 17 s (75 k-points) on 16 vCPUs (AMD EPYC).", "r²SCAN single point with band energies, 2 runs (48 atoms, 24 k-points): 13 s (bands at 10 k-points) and 32 s (bands at 65 k-points) on 16 vCPUs (AMD EPYC).", "r²SCAN+SOC single point with band energies (48 atoms, 24 k-points, with a search for the band edges over many further k-points): 1.7 min on 16 vCPUs (AMD EPYC).", "Together these used 56 vCPU-minutes.", "Of these, the runs added for a study of the band edges with spin–orbit coupling (methods run: r²SCAN, r²SCAN+SOC) used 46 vCPU-minutes.", "A calculation may also rest on runs that weren't added for it."]}}